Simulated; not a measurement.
{"property": "migration barrier, by several methods", "host": "Cu2O", "host_structure": "cuprite", "defect": "interstitial H", "charge": 1, "unpaired_electrons": 0, "definition": "The highest point of the lowest path that was found on which the guest can travel without end in at least one direction, counted from the defect's lowest form (a form is a relaxed local minimum), at a fixed charge and spin. As for diffusion in equilibrium, the path needn't pass through that form, though a guest that starts there has to get out of it first. The guest may take a host atom's site while that atom stays beside it (within 3.3 Å for the lowest form, unless the path has a lower one, and about 4.7 Å on the way, or 0.3 Å more in the larger cell). It leaves out the energy to form the defect, and any trapping at others. That path is r²SCAN's, for travel in all three dimensions. A rough first look in r²SCAN tried the charges +1 and −1. This one was taken as the lowest of those over part of the gap. It needn't be the stable one at a given Fermi level.", "in_every_method": "The structures are r²SCAN's, in fixed supercells on the host's r²SCAN lattice, and the other methods' values are at those. A method shares the doubts of those that it builds on. There is no zero-point, thermal or spin–orbit term, and the two functionals have no added dispersion term. The values are for supercells with no spin polarisation, and a state with opposite moments on two parts of the defect can be lower. A charged cell has a uniform background, and no correction, which would nearly cancel in a barrier.", "check_against_measurements": "The only measured barriers of interstitials in oxides were of H, Li and He in TiO₂, SnO₂ and In₂O₃. The methods agreed far better with each other than with those. The search can miss a lower form or path, which no later method would mend, and a measured barrier can include trapping or be along a harder direction.", "methods": [{"method": "r²SCAN", "program": "dft", "how": "Plane-wave PAW DFT, on the host's r²SCAN lattice, with the supercell fixed and all atoms free. Forms were relaxed from many starts and joined by climbing-image elastic bands, in r²SCAN at 420 eV, in 96 sites with one mean-value k-point. The search then went on from its low forms and hops in 192 sites with one mean-value k-point. In all it took 44 relaxations and 16 bands in r²SCAN. r²SCAN's barrier is from single points on the deciding structures, at 520 eV with 2×2×2 k-points. Those runs were made earlier, and aren't among the times below.", "known_error": "It missed 5 measured barriers in oxides by 0.42 eV on average (at worst 1.16 too low).", "barrier_eV": 0.25}, {"method": "HSE06", "program": "dft", "how": "r²SCAN's value, plus the change from r²SCAN to HSE06 in self-consistent single points, in 96 sites at 520 eV with one mean-value k-point.", "known_error": "It missed 5 measured barriers in oxides by 0.44 eV on average (at worst 1.17 too low).", "barrier_eV": 0.19}, {"method": "RPA+ on r²SCAN's orbitals", "program": "dft", "how": "r²SCAN's value, plus the change from r²SCAN to exact exchange with random-phase correlation and a local short-range correction, evaluated once on r²SCAN's orbitals. That is for the whole cell of 96 sites at 500 eV, without the cores' correlation, at the one k-point (½, ½, 0).", "known_error": "It missed 5 measured barriers in oxides by 0.47 eV on average (at worst 1.16 too low). Another k-point moved its change by up to 0.24 eV in a test with a small gap, and by 0.03 or less in four others.", "doubts": ["Some of these results are doubtful; see the notes after them."], "barrier_eV": 0.24, "each_run_with_its_scf": ["38.1 minutes on 60 vCPUs, with 47 GiB", "73.4 minutes on 60 vCPUs, with 47 GiB"], "notes_on_the_results": {"doubts": ["r²SCAN's gap at that k-point is only 0.33 eV in one structure, and the RPA is unsure at small gaps."]}}, {"method": "RPA+ on HSE06's orbitals", "program": "dft", "how": "HSE06's value, plus the change from HSE06 to exact exchange with random-phase correlation and a local short-range correction, evaluated once on HSE06's orbitals. That is for the whole cell of 96 sites at 500 eV, without the cores' correlation, at the one k-point (½, ½, 0).", "known_error": "It missed 5 measured barriers in oxides by 0.47 eV on average (at worst 1.16 too low). Other k-points moved its change by up to 0.05 eV in five hops in Si and Ge.", "barrier_eV": 0.21, "each_run_with_its_scf": ["92.2 minutes on 60 vCPUs, with 64 GiB", "112.2 minutes on 60 vCPUs, with 64 GiB"]}, {"method": "CCSD(T) embedded in RPA+", "program": "dft", "how": "The value in RPA+ on HSE06's orbitals, plus the change when coupled cluster with singles, doubles and perturbative triples replaces it for 72 electrons on and around 1 H and 4 Cu, in the same cell and at the same k-point. It keeps about 8 to 11 virtual natural orbitals for each occupied one, with an MP2 correction for more. The rest of the crystal stays in RPA+.", "known_error": "It missed 5 measured barriers in oxides by 0.46 eV on average (at worst 1.13 too low). A larger region or more virtual orbitals moved it by up to 0.03 eV in five simple closed-shell hops.", "barrier_eV": 0.2, "each_run_with_its_scf_and_rpa": ["190.3 minutes on 60 vCPUs, with 68 GiB", "140.4 minutes on 60 vCPUs, with 67 GiB"]}], "warnings_in_those_runs": {"correlation_precision": "With these settings, the correlated method runs partly below double precision."}, "structures": {"about": "r²SCAN's places in the smaller cell, in Å, of the atoms near the change, at the minimum and then at the saddle, where like atoms are paired by nearness. The saddle needn't lie beside the minimum, so the arrows needn't show a single hop, and an atom's periodic image may be nearer to the guest than the place that is shown. A star marks CCSD(T)'s region.", "unit_cell_ang": [[4.246, 0.0, 0.0], [0.0, 4.246, 0.0], [0.0, 0.0, 4.246]], "supercell_ang": [[8.491, 0.0, 8.491], [0.0, 8.491, 8.491], [-8.491, 0.0, 8.491]], "atoms": ["H* 0.00 0.00 0.00 → 0.00 -1.06 0.01", "Cu* -1.00 -0.99 1.15 → -1.12 -1.06 1.14", "Cu* 0.99 -0.99 -1.14 → 1.13 -1.06 -1.11", "Cu* -0.99 0.99 -1.14 → -1.03 1.06 -1.15", "Cu* 0.98 0.99 1.15 → 1.04 1.06 1.17", "O 0.00 0.00 -2.36 → 0.05 -0.01 -2.20", "O -0.01 0.00 2.37 → -0.05 -0.01 2.22", "O -2.06 -2.06 0.07 → -2.21 -2.10 0.06", "O 2.05 -2.05 -0.05 → 2.21 -2.10 -0.04", "Cu -1.06 -3.15 -1.03 → -1.16 -3.18 -1.02", "Cu 1.06 -3.16 1.04 → 1.16 -3.18 1.05", "O -2.04 2.05 -0.05 → -2.08 2.07 -0.02", "O 2.05 2.05 0.06 → 2.09 2.07 0.05"]}, "run_times": ["r²SCAN single point, in the DFT code, 2 runs (97 atoms): 22 s each on 16 vCPUs (AMD EPYC).", "HSE06 single point, in the DFT code, 2 runs (97 atoms): 127 to 128 s each on 16 vCPUs (AMD EPYC).", "RPA+ single point on r²SCAN's orbitals, in the DFT code, 2 runs (97 atoms): 2,284 to 4,403 s each on 60 vCPUs (AMD EPYC, Intel Xeon).", "RPA+ single point on HSE06's orbitals, in the DFT code, 2 runs (97 atoms): 5,534 to 6,731 s each on 60 vCPUs (Intel Xeon).", "CCSD(T) within RPA+ single point on HSE06's orbitals, in the DFT code, 2 runs (97 atoms): 8,427 to 11,421 s each on 60 vCPUs (AMD EPYC, Intel Xeon)."]}